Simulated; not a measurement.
{"formula": "VPO4·2H2O", "space_group": "P2_1/c", "property": "a calculation that gave no result", "of": {"calculation": "Bader's analysis"}, "method": {"name": "Bader's analysis, for the crystal as relaxed in r²SCAN+U (U = 1 eV on V)", "program": "dft"}, "notes": ["The remaining notes are on the crystal's structure and ground state.", "In our tests on oxides, the gap in r²SCAN with a U missed measured ones by 0.5 eV on average, and was about as often too wide as too narrow.", "r²SCAN+U can choose the wrong magnetic order, or give one to a crystal that really has none."], "caution": "The crystal's structure or ground state is in some doubt; see the notes after the results.", "structure": {"cell": {"a": 5.266, "b": 10.021, "c": 9.81, "beta": 119.1}, "sites": [["V", "4e", 0.1261, 0.1731, 0.2183], ["H", "4e", 0.0979, 0.0374, 0.7435], ["H", "4e", 0.361, 0.1568, 0.5297], ["H", "4e", 0.3628, 0.5606, 0.2918], ["H", "4e", 0.4073, 0.6921, 0.0229], ["P", "4e", 0.2609, 0.6413, 0.6718], ["O", "4e", 0.0511, 0.6713, 0.7367], ["O", "4e", 0.1488, 0.7027, 0.5091], ["O", "4e", 0.1505, 0.5574, 0.243], ["O", "4e", 0.2835, 0.012, 0.1646], ["O", "4e", 0.4056, 0.1458, 0.4437], ["O", "4e", 0.4393, 0.2011, 0.7177]], "relaxed_in": "r²SCAN+U (U = 1 eV on V)", "starting_structure": "a calculated one from the Materials Project"}, "ground_state": {"method": "r²SCAN+U", "program": "dft", "energy_above_hull_meV_per_atom": 5, "magnetic_order": "ferromagnetic"}, "notes_on_the_results": {"notes": ["The DFT code has no result, since this run didn't finish.", "The remaining notes are on the crystal's structure and ground state.", "The crystal's relaxation moved far from the starting structure."]}, "run_times": {"this_calculation": ["r²SCAN+U single point with Bader charges, stopped by an error, 3 runs (48 atoms, 84 k-points, spin-polarised): 4.7 to 8.1 min each on 16 vCPUs (AMD EPYC), summing to 18 min."]}}